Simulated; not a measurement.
{"formula": "Ti2Ge3Si", "space_group": "Pmma", "property": "a calculation that gave no result", "of": {"calculation": "a search for hops in a learned potential", "settings": {"ion": "Ge", "by": "vacancy"}}, "method": {"name": "a search for hops in a learned potential, for the crystal as relaxed in r²SCAN", "program": "UPET 0.3.1, and the DFT code"}, "structure": {"cell": {"a": 3.639, "b": 3.61, "c": 14.252}, "sites": [["Ti", "2e", 0.25, 0, 0.1079], ["Ti", "2f", 0.25, 0.5, 0.6076], ["Ge", "2e", 0.25, 0, 0.4379], ["Ge", "2e", 0.25, 0, 0.7497], ["Ge", "2f", 0.25, 0.5, 0.9379], ["Si", "2f", 0.25, 0.5, 0.2499]], "relaxed_in": "r²SCAN", "starting_structure": "an ordered model of a disordered alloy, made by putting other elements into a structure from the Materials Project or the Crystallography Open Database and relaxing it with the learned potential PET-OMat"}, "ground_state": {"method": "r²SCAN", "program": "dft", "energy_above_hull_meV_per_atom": 54, "magnetic_order": "none"}, "notes_on_the_results": {"notes": ["No barrier is given for Ge by vacancies in all three directions, since the lowest path that was found between Ge's own sites needs a hop of 3.23 Å, while Si's lie 2.56 Å from them, so that a cycle of jumps through those, which isn't tried, may be lower. So DFT had no sound path to calculate. The search ran in the learned potential PET-MAD, in a supercell of 96 atoms that repeats every 10.3 Å, with the crystal's lattice held. The vacancy and its saddles were then relaxed again in a cell of 288 atoms (14.6 Å), whose energies are given. The vacancy is lowest at Ge3. It is 0.03 eV higher at Ge1 and 0.60 eV higher at Ge2. Energies are counted from the vacancy's lowest form. The vacancy's lowest hops are one from Ge3 to Ge3, of 2.54 Å in the ac plane, with its saddle at 0.17 eV; one from Ge1 to Ge1, of 2.54 Å in the ac plane, at 0.21 eV; one from Ge3 to Ge2, of 3.23 Å in the bc plane, at 1.68 eV; one from Ge1 to Ge2, of 3.23 Å in the ac plane, at 1.79 eV; one from Ge1 to Ge1, of 3.61 Å along b, at 2.17 eV. Of 13 candidate hops, 6 were followed to a saddle. As the potential relaxes them, without DFT, the hops that it followed to a saddle cross the crystal in all three directions at 1.79 eV, which fails a check and may be far off. That figure doesn't count as a value. Every barrier, place, length and energy here, but the perfect crystal's, comes from structures that the learned potential relaxed and DFT didn't. In the supercell the potential has 0.18 eV for the saddle that limits its own easiest path, and on the same structures, with no atom moved, a second potential, PET-OMat, has 0.18 eV."]}, "run_times": {"this_calculation": ["The learned potential PET-MAD, relaxations and nudged elastic bands for a vacancy's hops (95 atoms, at least 6 paths, minima and saddles relaxed again with 287 atoms): 4.0 min on 16 vCPUs (AMD EPYC)."]}}